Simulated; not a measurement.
{"formula": "K3LaTe2O9", "space_group": "P6_3/mmc", "property": "phonon spectrum", "method": {"name": "harmonic phonons by finite displacements in r²SCAN", "program": "Our DFT code for the forces and phonopy 4.13 for the interpolation, with our own scripts for the force constants and sums", "known_error": "In our tests of r²SCAN, 11 of 136 crystals with a measured structure had an imaginary mode, and in 7 crystals whose lowest mode was at 20i to 73i cm⁻¹, VASP's lay within 9 cm⁻¹ of it."}, "notes": ["The force constants are from frozen waves at 4 distinct wavevectors, on a superlattice that is at least 12 Å across.", "The LO–TO splitting is from Born charges and ε∞ found by perturbation theory in our DFT code with r²SCAN.", "The zone's boundary is listed only where a wave doubles the cell.", "The dispersion's lines are in the reciprocal axes of the conventional cell, and run from Γ up to the wave that doubles the primitive cell. A point with * is interpolated, which is least sure for the lowest branches, and can make a real mode imaginary. At ζ = 0 the longitudinal modes have their shift for that direction.", "A negative frequency is an imaginary one.", "The values leave out spin–orbit coupling.", "The remaining notes are on the crystal's structure and ground state.", "The gap in r²SCAN is typically 20 to 30% too narrow, by our tests."], "caution": "Some of these results are doubtful; see the notes after them.", "structure": {"cell": {"a": 6.075, "c": 15.1}, "sites": [["K", "2b", 0, 0, 0.25], ["K", "4f", "1/3", "2/3", 0.1172], ["La", "2a", 0, 0, 0], ["Te", "4f", "1/3", "2/3", 0.6561], ["O", "6h", 0.5288, 0.0576, 0.25], ["O", "12k", 0.1794, 0.3588, 0.5946]], "relaxed_in": "r²SCAN", "starting_structure": "a measured one from the Crystallography Open Database"}, "values": {"has_imaginary_modes": true, "most_imaginary_frequency_cm-1": -35, "most_imaginary_at": "Γ", "highest_frequency_cm-1": 828, "optical_frequencies_at_gamma_cm-1": [-35, 41, 41, 48, 48, 56, 59, 69, 70, 70, 89, 97, 108, 108, 108, 108, 113, 113, 115, 115, 115, 120, 120, 122, 123, 123, 124, 133, 136, 154, 154, 158, 163, 163, 175, 175, 184, 188, 188, 221, 222, 222, 224, 234, 234, 283, 286, 286, 301, 302, 302, 308, 308, 316, 322, 322, 381, 403, 407, 424, 424, 426, 426, 448, 448, 450, 450, 528, 556, 556, 557, 557, 605, 662, 662, 691, 691, 693, 693, 697, 697, 698, 698, 752, 812, 821, 825], "frequencies_at_zone_boundary_cm-1": {"A": [25, 25, 25, 25, 25, 25, 55, 55, 62, 62, 62, 62, 84, 84, 94, 94, 108, 108, 108, 108, 113, 113, 113, 113, 122, 122, 122, 122, 127, 127, 132, 132, 159, 159, 159, 159, 181, 181, 181, 181, 194, 194, 222, 222, 229, 229, 229, 229, 291, 291, 291, 291, 293, 293, 318, 318, 318, 318, 381, 381, 405, 405, 425, 425, 425, 425, 449, 449, 449, 449, 556, 556, 556, 556, 605, 605, 662, 662, 692, 692, 692, 692, 697, 697, 697, 697, 809, 809, 823, 823], "M": [35, 51, 62, 65, 66, 68, 73, 76, 82, 93, 93, 96, 100, 100, 101, 105, 105, 106, 107, 109, 110, 113, 113, 115, 117, 126, 127, 131, 136, 137, 138, 142, 148, 155, 163, 165, 169, 170, 184, 191, 211, 213, 229, 235, 237, 238, 239, 246, 265, 272, 274, 291, 293, 294, 295, 314, 323, 324, 336, 355, 386, 394, 428, 430, 451, 452, 452, 453, 466, 470, 514, 516, 556, 557, 590, 592, 657, 657, 692, 693, 697, 699, 701, 702, 749, 749, 784, 788, 823, 828], "L": [54, 54, 59, 59, 60, 60, 74, 74, 81, 81, 100, 100, 103, 103, 105, 105, 106, 106, 109, 109, 111, 111, 117, 117, 118, 118, 125, 125, 137, 137, 144, 144, 148, 148, 165, 165, 168, 168, 190, 190, 211, 211, 232, 232, 238, 238, 242, 242, 269, 269, 280, 280, 301, 301, 308, 308, 310, 310, 353, 353, 389, 389, 429, 429, 451, 451, 453, 453, 468, 468, 515, 515, 556, 556, 591, 591, 657, 657, 692, 692, 698, 698, 702, 702, 749, 749, 786, 786, 826, 826]}, "dispersion_cm-1": {"(ζ, 0, 0)": {"ζ = 0": [-35, 0, 0, 0, 41, 41, 48, 48, 56, 59, 69, 70, 70, 89, 97, 108, 108, 108, 110, 113, 113, 115, 115, 115, 120, 122, 123, 123, 124, 133, 135, 136, 154, 154, 158, 163, 175, 175, 184, 184, 188, 218, 221, 222, 222, 224, 234, 234, 283, 286, 286, 301, 302, 308, 308, 312, 316, 322, 322, 381, 403, 407, 424, 424, 426, 444, 448, 448, 450, 450, 528, 556, 557, 557, 566, 605, 662, 662, 691, 693, 693, 697, 697, 698, 698, 752, 791, 812, 821, 825], "ζ = 1/4*": [39, 43, 44, 46, 54, 58, 67, 76, 78, 81, 82, 83, 84, 84, 95, 106, 106, 110, 111, 111, 112, 112, 115, 118, 118, 119, 120, 123, 125, 132, 139, 145, 151, 154, 159, 159, 170, 180, 190, 196, 198, 200, 225, 228, 230, 234, 235, 237, 277, 281, 282, 288, 298, 300, 302, 317, 319, 325, 326, 372, 386, 401, 426, 428, 446, 449, 449, 451, 456, 459, 521, 550, 556, 557, 574, 579, 660, 660, 691, 693, 697, 698, 700, 700, 729, 752, 788, 798, 822, 827], "ζ = 1/2": [35, 51, 62, 65, 66, 68, 73, 76, 82, 93, 93, 96, 100, 100, 101, 105, 105, 106, 107, 109, 110, 113, 113, 115, 117, 126, 127, 131, 136, 137, 138, 142, 148, 155, 163, 165, 169, 170, 184, 191, 211, 213, 229, 235, 237, 238, 239, 246, 265, 272, 274, 291, 293, 294, 295, 314, 323, 324, 336, 355, 386, 394, 428, 430, 451, 452, 452, 453, 466, 470, 514, 516, 556, 557, 590, 592, 657, 657, 692, 693, 697, 699, 701, 702, 749, 749, 784, 788, 823, 828]}, "(ζ, ζ, 0)": {"ζ = 0": [-35, 0, 0, 0, 41, 41, 48, 48, 56, 59, 69, 70, 70, 89, 97, 108, 108, 108, 110, 113, 113, 115, 115, 115, 120, 122, 123, 123, 124, 133, 135, 136, 154, 154, 158, 163, 175, 175, 184, 184, 188, 218, 221, 222, 222, 224, 234, 234, 283, 286, 286, 301, 302, 308, 308, 312, 316, 322, 322, 381, 403, 407, 424, 424, 426, 444, 448, 448, 450, 450, 528, 556, 557, 557, 566, 605, 662, 662, 691, 693, 693, 697, 697, 698, 698, 752, 791, 812, 821, 825], "ζ = 1/3*": [51, 51, 74, 74, 78, 85, 86, 86, 90, 90, 96, 96, 99, 99, 103, 103, 104, 104, 109, 109, 109, 110, 111, 115, 115, 116, 131, 131, 131, 132, 140, 140, 140, 147, 167, 167, 180, 180, 187, 187, 211, 214, 233, 233, 235, 239, 239, 246, 269, 269, 279, 288, 288, 294, 299, 312, 322, 322, 343, 343, 388, 388, 434, 434, 450, 451, 453, 457, 467, 467, 512, 512, 556, 557, 593, 593, 656, 656, 695, 695, 696, 696, 703, 703, 750, 750, 786, 786, 821, 825], "ζ = 1/2": [35, 51, 62, 65, 66, 68, 73, 76, 82, 93, 93, 96, 100, 100, 101, 105, 105, 106, 107, 109, 110, 113, 113, 115, 117, 126, 127, 131, 136, 137, 138, 142, 148, 155, 163, 165, 169, 170, 184, 191, 211, 213, 229, 235, 237, 238, 239, 246, 265, 272, 274, 291, 293, 294, 295, 314, 323, 324, 336, 355, 386, 394, 428, 430, 451, 452, 452, 453, 466, 470, 514, 516, 556, 557, 590, 592, 657, 657, 692, 693, 697, 699, 701, 702, 749, 749, 784, 788, 823, 828]}, "(0, 0, ζ)": {"ζ = 0": [-35, 0, 0, 0, 41, 41, 48, 48, 56, 59, 70, 70, 78, 89, 97, 108, 108, 108, 108, 113, 113, 115, 115, 115, 120, 120, 123, 123, 124, 132, 133, 136, 154, 154, 158, 163, 163, 175, 175, 188, 188, 218, 221, 222, 222, 224, 234, 234, 283, 286, 286, 301, 302, 302, 308, 308, 322, 322, 381, 381, 403, 407, 424, 424, 426, 426, 448, 448, 450, 450, 556, 556, 557, 557, 605, 605, 662, 662, 691, 691, 693, 693, 697, 697, 698, 698, 807, 812, 821, 825], "ζ = 1/4*": [-27, 12, 12, 32, 37, 37, 48, 53, 53, 59, 68, 68, 78, 90, 96, 108, 108, 108, 108, 108, 113, 113, 114, 114, 119, 121, 121, 122, 122, 132, 133, 134, 155, 155, 162, 162, 173, 177, 177, 186, 186, 211, 221, 223, 224, 224, 233, 233, 286, 287, 287, 297, 297, 299, 313, 313, 321, 321, 381, 381, 404, 406, 425, 425, 425, 425, 448, 448, 449, 449, 556, 556, 557, 557, 605, 605, 662, 662, 691, 691, 692, 692, 697, 697, 698, 698, 808, 811, 822, 825], "ζ = 1/2": [25, 25, 25, 25, 25, 25, 55, 55, 62, 62, 62, 62, 84, 84, 94, 94, 108, 108, 108, 108, 113, 113, 113, 113, 122, 122, 122, 122, 127, 127, 132, 132, 159, 159, 159, 159, 181, 181, 181, 181, 194, 194, 222, 222, 229, 229, 229, 229, 291, 291, 291, 291, 293, 293, 318, 318, 318, 318, 381, 381, 405, 405, 425, 425, 425, 425, 449, 449, 449, 449, 556, 556, 556, 556, 605, 605, 662, 662, 692, 692, 692, 692, 697, 697, 697, 697, 809, 809, 823, 823]}}, "density_of_states": {"bin_width_cm-1": 50, "percent_of_modes": [2, 13, 21, 8, 8, 6, 6, 3, 4, 5, 2, 5, 0, 7, 3, 3, 2], "percent_imaginary": "<0.1"}, "mean_frequency_cm-1": null, "zero_point_energy_meV_per_atom": null, "vibrational_entropy_J_per_K_mol_atoms": null, "isochoric_heat_capacity_J_per_K_mol_atoms": null}, "ground_state": {"method": "r²SCAN", "program": "our DFT code", "energy_above_hull_meV_per_atom": 0, "magnetic_order": "none"}, "notes_on_the_results": {"notes": ["There are imaginary modes at 1 of the 4 wavevectors that were calculated. The lowest calculated mode is 35i cm⁻¹ at Γ. It has 100% of its kinetic energy on O, and moves the atoms mostly perpendicular to c. O moves furthest. So the crystal would distort at 0 K, unless zero-point motion prevents it. Heat can make such a structure stable, which harmonic phonons can't show.", "The optical frequencies at Γ are without the shift of the longitudinal modes, which takes none above the highest.", "The sums over the modes don't count as values, since they need every mode to be real. With every imaginary mode taken as a real one of the same size, the sums over the zone give a mean frequency of 310 cm⁻¹, a zero-point energy of 57.6 meV per atom, and at 298 K an entropy of 25.5 and a heat capacity of 20.0 J/(K·mol of atoms). The lowest gap in the spectrum runs from 246 to 265 cm⁻¹."]}, "run_times": {"this_property": ["Our DFT code, r²SCAN single point (30 atoms, 32 k-points): 24 s on 4 vCPUs (AMD EPYC).", "Our DFT code, r²SCAN single point, 49 runs: from 11 s (30 atoms, 32 k-points) to 36 s (60 atoms, 16 k-points) on 16 vCPUs, summing to 18 min.", "Our DFT code, r²SCAN DFPT permittivity and Born charges with their ground state (30 atoms, 32 k-points, further k-points of its own for the field's response): 25 s on 16 vCPUs (AMD EPYC).", "phonopy, phonon spectrum and thermal properties from given force constants (30 atoms): 5 s on 4 vCPUs (AMD EPYC).", "phonopy, phonon density of states from given force constants (30 atoms): 3 s on 4 vCPUs (AMD EPYC).", "phonopy, phonon dispersion from given force constants (30 atoms): 2 s on 4 vCPUs (AMD EPYC).", "Together these used 5.0 vCPU-hours."]}}